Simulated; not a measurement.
{"formula": "Zr8Pd3Ag", "space_group": "P4/mmm", "property": "plasma frequency and Fermi velocity", "method": {"name": "r²SCAN", "program": "The DFT code and BoltzTraP2 26.3.1", "known_error": "In our tests on 28 metals, its plasma frequencies missed the measured ones by 13% in the median and were mostly too high, most of all in the magnets Fe and FeSn, at 1.7 and 2.6 times the measured."}, "notes": ["BoltzTraP2 interpolated the bands from 570 irreducible k-points. The sums over the Fermi surface are at 300 K, without spin–orbit coupling. The plasma frequency is Drude's, unscreened. All electrons are taken to have one mean free path λ, which isn't calculated. Correlations that make electrons heavier are left out."], "values": {"plasma_frequency_eV": 3.89, "rms_fermi_velocity_1e5_m_per_s": 4.65, "resistivity_times_mean_free_path_1e-16_ohm_m2": 16.4, "lowest_plasma_frequency_eV": 3.06, "highest_plasma_frequency_eV": 4.24, "resistivity_times_mean_free_path_along_best_axis_1e-16_ohm_m2": 13.5, "resistivity_times_mean_free_path_along_worst_axis_1e-16_ohm_m2": 28.6}, "structure": {"cell": {"a": 3.319, "c": 22.165}, "sites": [["Zr", "2g", 0, 0, 0.1683], ["Zr", "2g", 0, 0, 0.322], ["Zr", "2h", 0.5, 0.5, 0.0768], ["Zr", "2h", 0.5, 0.5, 0.4142], ["Pd", "1a", 0, 0, 0], ["Pd", "2h", 0.5, 0.5, 0.2455], ["Ag", "1b", 0, 0, 0.5]], "relaxed_in": "r²SCAN", "starting_structure": "a calculated one from the Materials Project"}, "ground_state": {"method": "r²SCAN", "program": "dft", "energy_above_hull_meV_per_atom": 0, "magnetic_order": "none"}, "notes_on_the_results": {"notes": ["The plasma frequency is 4.24 eV in the ab plane and 3.06 along c, with a root mean square of 3.89. On their own k-mesh, these sums have 0.55 states per eV and atom at the Fermi level.", "The resistivity times λ is 13.5 × 10⁻¹⁶ Ω m² in the ab plane and 28.6 along c, with a harmonic mean of 16.4."]}, "run_times": {"this_property": ["r²SCAN single point with band energies, 7 runs (12 atoms, 196 k-points): from 11 s (bands at 56 k-points) to 30 s (bands at 320 k-points) on 16 vCPUs (AMD EPYC), summing to 2.8 min.", "BoltzTraP2, band interpolation and Boltzmann transport, 4 runs (12 atoms, 9 bands): from 5 s (56 irreducible k-points) to 7 s (570 irreducible k-points) on 4 vCPUs (AMD EPYC), summing to 22 s.", "Together these used 45 vCPU-minutes."]}}